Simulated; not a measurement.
{"formula": "KHo2CuSe4", "space_group": "Cmcm", "property": "effective masses", "method": {"name": "r²SCAN+rVV10 without spin–orbit coupling or phonons, as the bare bands' conductivity masses, averaged over each edge's carriers at 300 K", "program": "Our DFT code and BoltzTraP2 26.3.1", "known_error": "We have no test with 4f electrons in the core, and in our tests against HSE06 with spin–orbit coupling, r²SCAN's mean masses were 8% off for the electrons of 12 semiconductors and 13% off for the holes of nine, which were mostly too light."}, "notes": ["A carrier's mass is the harmonic mean over directions.", "The distance to the next band is the least at one k-point, among the states within 0.1 eV of the edge.", "Real 4f levels, which are left out, can lie within the gap, and then take the place of a band edge.", "Coordinates of k are in the reciprocal axes of the conventional cell.", "The remaining notes are on the crystal's structure and ground state.", "Ho is calculated as trivalent, with its 4f electrons held in the core, so their moment and levels are left out. Its PAW file is pslibrary's, regenerated with an added f projector that was set by agreement with VASP.", "r²SCAN+rVV10 puts Cu's and Ag's filled d levels too high, so such a compound's gap is typically 0.6 to 1.1 eV too narrow, and can close."], "structure": {"cell": {"a": 4.06, "b": 13.796, "c": 14.148}, "sites": [["K", "4c", 0, 0.1125, 0.25], ["Ho", "8f", 0, 0.3655, 0.0647], ["Cu", "4c", 0, 0.8399, 0.25], ["Se", "4a", 0, 0, 0], ["Se", "4c", 0, 0.4369, 0.25], ["Se", "8f", 0, 0.2664, 0.6122]], "relaxed_in": "r²SCAN+rVV10", "starting_structure": "a measured one from the Crystallography Open Database"}, "values": {"electron_mass_mₑ": 0.6, "electron_masses_by_direction_mₑ": {"along a": 0.27, "along b": 1.1, "along c": 2.8}, "electron_density_of_states_mass_mₑ": 0.95, "effective_density_of_conduction_states_at_300_K_per_cm3": 2.3e+19, "conduction_bottom_at": "zone-boundary point k = (0, 1, 0)", "distance_to_the_next_conduction_band_eV": 0.0, "hole_mass_mₑ": 0.68, "hole_masses_by_direction_mₑ": {"along a": 0.32, "along c": 1.2, "along b": 2.5}, "hole_density_of_states_mass_mₑ": 0.87, "effective_density_of_valence_states_at_300_K_per_cm3": 2e+19, "valence_top_at": "Γ", "distance_to_the_next_valence_band_eV": 0.07}, "ground_state": {"method": "r²SCAN+rVV10", "program": "our DFT code", "energy_above_hull_meV_per_atom": 0, "magnetic_order_without_4f_moments": "none"}, "run_times": {"this_property": ["Our DFT code, r²SCAN+rVV10 single point with band energies, 6 runs (16 atoms, 24 k-points): from 11 s (bands at 40 k-points) to 45 s (bands at 241 k-points) on 16 vCPUs (AMD EPYC), summing to 3.1 min.", "BoltzTraP2, band interpolation and Boltzmann transport (16 atoms, 6 bands, 501 irreducible k-points): 16 s on 4 vCPUs (Intel Xeon).", "Together these used 50 vCPU-minutes."]}}